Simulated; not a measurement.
{"formula": "UPtIn", "space_group": "P-62m", "property": "electric field gradients and quadrupole couplings", "method": {"name": "r²SCAN", "program": "dft", "known_error": "These runs use the DFT code's usual PAW data, as the ground state did."}, "notes": ["The gradients are for atoms at rest. Vzz is the tensor's principal value of largest size. A coupling is the size of eQVzz/h, for the isotope's tabulated quadrupole moment Q (Stone, IAEA, INDC(NDS)-0833, 2021). A site's number counts its element's sites in the structure's order.", "Spin–orbit coupling is left out, which can move the gradients at and beside U, Pt and In. In our tests it moved some heavy elements' by next to nothing, and Bi's in Bi₂Se₃ by over half.", "The remaining notes are on the crystal's structure and ground state.", "A partly filled 5f shell has several states in r²SCAN, and a calculation can end in one that is up to 0.1 eV per atom above the lowest, with another gap and another ranking of the magnetic orders. In our tests, r²SCAN's volumes for metals with moments on uranium ran from 4% too small to 7% too large.", "DFT can miss strong correlation in the 5f bands of uranium, so the real states at the Fermi level may be quite different.", "r²SCAN can give a metal moments that are too large, or that the real one lacks, and can choose the wrong order."], "caution": "Some of these results are doubtful; see the notes after them.", "values": {"sites": {"U": {"Vzz_1e21_V_per_m2": null}, "Pt1": {"Vzz_1e21_V_per_m2": 2.92, "asymmetry": 0.67, "Vzz_axis": "at right angles to c"}, "Pt2": {"Vzz_1e21_V_per_m2": 34.7, "asymmetry": 0.12, "Vzz_axis": "along c"}, "In": {"Vzz_1e21_V_per_m2": 5.38, "asymmetry": 0.69, "isotope": "115In", "quadrupole_coupling_size_MHz": 100, "highest_NQR_line_MHz": 16.1}}}, "structure": {"cell": {"a": 7.486, "c": 4.131}, "sites": [["U", "3f", 0.4148, 0, 0], ["Pt", "1a", 0, 0, 0], ["Pt", "2d", "1/3", "2/3", 0.5], ["In", "3g", 0.7507, 0, 0.5]], "relaxed_in": "r²SCAN", "starting_structure": "a calculated one from the Materials Project"}, "ground_state": {"method": "r²SCAN", "program": "dft", "energy_above_hull_meV_per_atom": 0, "magnetic_order": "antiferromagnetic", "kind_of_order_is_decided_in_this_method": false}, "notes_on_the_results": {"notes": ["In 10²¹ V/m², Vzz comes out as +13.0 (asymmetry 0.44) at U. That isn't given as a value, since the f shell may be partly filled, and this calculation can't be relied on for which of its orbitals are filled.", "By Löwdin's projections in the DFT code, Pt1's d orbitals hold 8.93 electrons, and dxy + dx²−y² − (dxz + dyz)/2 − dz² is 0.00, with z along the axis of Vzz; Pt2's d orbitals hold 8.85 electrons, and dxy + dx²−y² − (dxz + dyz)/2 − dz² is +0.05, with z along the axis of Vzz. These counts move charge from anions to cations, so they compare only between sites with like neighbours, and to about 0.03 electron. A positive imbalance makes Vzz more positive, but uneven p orbitals, which aren't counted, often outweigh it.", "The gradient at Pt1 and Pt2 is what is left of large parts that cancel.", "At In, a coarser mesh of k-points may change the gradient by up to a quarter, or by 0.04 × 10²¹ V/m² where it is small.", "We haven't compared a gradient at Pt1 and Pt2 with measurement, so the known error doesn't cover it.", "The gradients are those of the magnetic state, whose order, uneven filling of the orbitals or slight distortion can give a site a gradient or an asymmetry that the structure's symmetry forbids. Where it makes a site's atoms differ, the largest is given. Vzz runs from −10.6 to +13.0 at U and from +4.64 to +5.38 at In. An NQR line leaves out the hyperfine field of that order, which would split it.", "The remaining notes are on the crystal's structure and ground state.", "The ground state's moments on uranium are the spins alone, without the orbital moments that spin–orbit coupling brings. The real moments on uranium, and their order, may be quite different, and in many such metals they vanish.", "In its magnetic order, a distortion shifts atoms by up to 0.02 Å, which is averaged out in the structure that is given."]}, "run_times": {"this_property": ["r²SCAN single point with electric field gradients (18 atoms, 480 k-points, spin-polarised): 12 min on 16 vCPUs (Intel Xeon).", "r²SCAN single point with electric field gradients on a coarser k-mesh as a check (18 atoms, 240 k-points, spin-polarised): 9.8 min on 16 vCPUs (Intel Xeon).", "r²SCAN single point (18 atoms, 240 k-points, spin-polarised): 3.0 min on 16 vCPUs (AMD EPYC).", "Together these used 6.6 vCPU-hours."]}}